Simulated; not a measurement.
{"formula": "B2O3", "space_group": "Cmc2_1", "property": "point defect", "of": {"defect": "Ge on B's site"}, "method": {"name": "r²SCAN supercell at one k-point, searched from several starting structures in PBEsol, relaxed in VASP, given its energies by single points in our DFT code, corrected for its size, and set against HSE06's band edges", "program": "VASP 6.6.1 for the supercells' structures, with our DFT code for their energies, our DFT code for the band edges and the permittivity, and pydefect 0.10.1 for the correction", "known_error": "Twenty donors' levels were 0.15 eV from measured ones on average, but the seven deeper than 0.1 eV were 0.4 off and the worst 1.4; formation energies were 0.5 eV off for Schottky and Frenkel pairs, nearly all in halides, and a like calculation of neutral oxygen vacancies was 0.8 eV off. All those tests but the oxygen vacancies' had VASP's energies for the supercells, and not our DFT code's. The cells weren't relaxed again in our DFT code, which would usually change the energies only slightly. A capture's relaxation and emission peak are more sensitive to that."}, "notes": ["Charges from +1 to −3 were calculated, in a supercell of 120 atoms whose images lie 10.0 Å apart. There, at one mean-value k-point, away from Γ, VASP relaxed 20 defect structures with PBEsol, and then, with r²SCAN, the best at each charge that the defect held. A relaxation stops, often at its first step in the second functional, once it is predicted to gain under 4 meV more in the first or 8 meV in the second, and that gain is counted. One that runs out of steps may have up to 50 meV left. The size correction (after Kumagai and Oba) uses a static permittivity of 6.1 to 6.3 by axis.", "The remaining notes are on the crystal's structure and ground state.", "The measured crystal that matches it was made under high pressure, and may be only metastable at normal pressure.", "A real form can lie above another if it is made at high pressure or temperature. DFT can also misrank two forms, as r²SCAN puts rutile above anatase, and hcp Co above bcc.", "The gap in r²SCAN is typically 20 to 30% too narrow, by our tests."], "caution": "Some of these results are doubtful; see the notes after them.", "values": {"host_band_gap_eV": 10.64, "stable_charges": [1, -1], "further_charges_may_be_stable": true, "transition_levels": [{"charges": "+1/-1", "above_valence_band_eV": 5.04, "below_conduction_band_eV": 5.6}], "formation_energy_with_fermi_level_at_valence_band_top_eV": {"+1": -1.08, "0": 4.37, "-1": 9.0}, "formation_energy_with_fermi_level_in_mid_gap_eV": 3.68, "growth_for_these_energies": {"favours_the_defect": "most", "chemical_potentials_from_elements_at_0_K_eV": {"Ge": 0.0, "B": -2.24}, "in_equilibrium_with": ["elemental Ge", "solid GeO₂ from the Materials Project"]}, "capture_of_a_carrier": {"charge_before": 0, "captures": "hole", "zero_phonon_line_eV": 5.45, "relaxation_energy_eV": 2.29, "mean_phonon_energy_meV": 78, "huang_rhys_factor": null, "classical_barrier_to_nonradiative_capture_eV": null, "emission_peak_if_radiative_eV": 3.16, "emission_width_at_300_K_eV": 1.04}}, "structure": {"cell": {"a": 7.809, "b": 4.617, "c": 4.132}, "sites": [["B", "8b", 0.1651, 0.1591, 0], ["O", "4a", 0, 0.2453, 0.9325], ["O", "8b", 0.2091, 0.1304, 0.3505]], "relaxed_in": "r²SCAN", "starting_structure": "a measured one from the Crystallography Open Database"}, "ground_state": {"method": "r²SCAN", "program": "our DFT code", "energy_above_hull_meV_per_atom": 11, "magnetic_order": "none"}, "notes_on_the_results": {"notes": ["Aligned by the mean electrostatic potential, HSE06's valence-band top lies 0.94 eV below r²SCAN's, and its conduction-band bottom 0.34 eV above r²SCAN's, whose gap is 9.35 eV with the supercell's settings. Unless it is said below, a deep level stays put while those edges move, so its depth changes by that edge's shift.", "The formation energies and levels are from single points in our DFT code with r²SCAN, at the same k-point, on the structures that VASP relaxed: the perfect cell's and the defect's at charges of +1, 0, −1, −2 and −3. The elements' energies are our DFT code's too, as the chemical potentials are. The structures, the spins, the orbitals that decide which states count and the relaxation that follows a capture are VASP's. So are r²SCAN's own gap and band edges above, and the energy by which the perfect crystal traps a carrier, which therefore compares only roughly with the energies here.", "The level (+1/−1) takes more than one electron at once (negative U), and there the charge 0 lies 0.41 eV higher.", "At a charge of +1, it has 4 O at 1.68 to 1.77 Å, where B had 4 O at 1.38 to 1.51 Å. At a charge of −1, it has 3 O at 1.75 to 2.06 Å, where B had 4 O at 1.38 to 1.51 Å (of which 1 O is now 3.00 Å away), and lies 1.4 Å off the site. At a charge of −3, it has 2 O at 1.90 to 2.18 Å and 1 B at 1.93 Å, where B had 4 O at 1.38 to 1.51 Å (of which 2 O are now 2.47 to 2.95 Å away), and lies 1.5 Å off the site, and one O atom has moved 1.2 Å away from the defect's site.", "At a charge of 0 the defect can capture a hole from the valence-band top, which frees 5.45 eV. The atoms then move, by 3.8 amu^½ Å in mass-weighted distance, and give 2.29 eV to phonons, so the emission peaks at 3.16 eV. Of that relaxation, 0.36 eV is the correction for the cell's size, mostly for the ions' polarisation beyond it. The motion and its forces are only those within the cell. By the forces that set off that motion, the phonons' mean energy is 78 meV. That makes the band 0.99 eV wide at half its height in the cold, and 1.04 eV at 300 K. The classical barrier to capture and the Huang–Rhys factor are too sensitive to the small forces that were left on the initial structure to be given. Any error in HSE06's gap passes into these energies. This capture is at the level (+1/0), 5.45 eV above the valence-band top and 5.19 eV below the conduction-band bottom. That isn't among the levels above, since the state at a charge of 0 misses being stable by 0.41 eV where it comes nearest. In that state, with one unpaired electron and 70% of the atoms' spin on one Ge and one O, it has 4 O at 1.75 to 1.96 Å, where B had 4 O at 1.38 to 1.51 Å, and lies 0.5 Å off the site. Stiff modes rule the phonons' mean energy, so a Huang–Rhys factor made from it would be a lower bound. The hole is taken from its band's edge, though by this method it first traps itself in this crystal, by 1.02 eV, which would lower the zero-phonon line by as much. In our tests in GaN, this method's emission peaks were 0.15 to 0.9 eV too low.", "At a charge of −3, but for the move of the conduction-band bottom to HSE06's, electrons are bound hardly more deeply than in the perfect crystal, if at all, and may lie on the host. So that charge isn't counted. Whether a charge more negative than −1 is stable isn't known, since that turns on an energy that this method can't give.", "These numbers aren't settled, and are only for information. With the Fermi level at the valence-band top, the formation energy came out at 17.04 eV at a charge of −2 and 24.82 eV at −3. Counted from the valence-band top, the runs put the level (−1/−3) at 7.91 eV.", "O₂ is taken as no richer than at 1000 K and 1 bar, and all else is at 0 K. With the Fermi level less than 1.08 eV above the valence-band top, or less than 1.63 eV below the conduction-band bottom, its energy is below zero, so it would form until it had pushed the Fermi level back. The supercell's shape and volume were held, and the strain around this Ge reaches its images, so the formation energies may be too high or too low.", "Only the nearest neighbours are listed, so longer bonds may be left out. HSE06 often makes so wide a gap too narrow, by a few tenths of an eV or, in the widest, by over 2 eV, so levels may lie further from one edge or both than is given, and one just inside the true gap may be missed. The edges' error also passes into the formation energies of charged states, and of those with a shallow or localised carrier.", "The remaining notes are on the crystal's structure and ground state.", "The crystal lies 11 meV per atom above another structure of this formula, a measured one (COD 1510796) in space group P3_121."]}, "run_times": {"this_property": ["Our DFT code, r²SCAN single point (10 atoms, 120 k-points): 6 s on 4 vCPUs (AMD EPYC).", "Our DFT code, HSE06 single point with band energies (10 atoms, 64 k-points, bands at 4 k-points): 16 s on 16 vCPUs (AMD EPYC).", "Our DFT code, r²SCAN single point with band energies (10 atoms, 7×7×7 k-mesh, bands at 4 k-points): 8 s on 4 vCPUs (AMD EPYC).", "Our DFT code, r²SCAN DFPT Γ-point phonons, permittivity and Born charges with their ground state (10 atoms, 120 k-points, further k-points of its own for the field's response): 11 s on 16 vCPUs (AMD EPYC).", "pydefect, finite-size charge corrections, 24 runs: 2 to 4 s each on 4 vCPUs, summing to 68 s.", "Our DFT code, r²SCAN single point, 6 runs (120 atoms, 1 k-point): from 81 s (charged cell) to 2.7 min (spin-polarised, charged cell) on 4 vCPUs (Intel Xeon), summing to 11 min.", "Its runs, timed or not, include those on the perfect crystal, and any on an element, but not those behind its hull of competing phases."]}}